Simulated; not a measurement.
{"formula": "SrLaAuSe3", "space_group": "P2_1/m", "property": "spin–orbit splittings at the band edges", "method": {"name": "r²SCAN with spin–orbit coupling", "program": "dft", "known_error": "In our tests on 11 semiconductors with no atom heavier than tellurium, r²SCAN's split-off energies were typically 5% under the measured ones (in Carrier and Wei, arXiv:cond-mat/0403409), while its gaps are usually too narrow, and its spin splittings have had only one test against measurement (Sakano et al., arXiv:1205.3005)."}, "notes": ["The bands, and so the gap, were made self-consistent with spin–orbit coupling, with no atom moved.", "The crystal has an inversion, which with time reversal keeps every level twofold, so no band's spins are split."], "caution": "The crystal's structure or ground state is in some doubt; see the notes after the results.", "values": {"r²SCAN_gap_without_the_coupling_eV": 0.48, "r²SCAN_gap_with_the_coupling_eV": 0.43, "valence_top_at": "Γ", "conduction_bottom_at": "Γ", "valence_spin_splitting_meV": 0, "valence_spin_splitting_coefficient_α_eV_Å": 0, "conduction_spin_splitting_meV": 0, "conduction_spin_splitting_coefficient_α_eV_Å": 0}, "structure": {"cell": {"a": 8.062, "b": 4.226, "c": 10.018, "beta": 103.92}, "sites": [["Sr", "2e", 0.2562, 0.25, 0.2966], ["La", "2e", 0.7035, 0.25, 0.1599], ["Au", "2e", 0.1081, 0.25, 0.586], ["Se", "2e", 0.0323, 0.25, 0.8274], ["Se", "2e", 0.5672, 0.25, 0.8534], ["Se", "2e", 0.7088, 0.25, 0.4618]], "relaxed_in": "r²SCAN+rVV10", "starting_structure": "a calculated one from the Open Quantum Materials Database"}, "ground_state": {"method": "r²SCAN+rVV10", "program": "dft", "energy_above_hull_meV_per_atom": 99, "magnetic_order": "none"}, "notes_on_the_results": {"notes": ["Without the coupling, neither edge is a threefold level that lies clear of the other bands, so no split-off energy is given.", "The remaining notes are on the crystal's structure and ground state.", "Started from a learned potential's guess instead, DFT relaxes the crystal into another form, with space group P2_1/m and 27.81 Å³ per atom, which is 4 meV per atom lower.", "In r²SCAN+rVV10, a gap as narrow as this crystal's is often half the real one, or less."]}, "run_times": {"this_property": ["r²SCAN single point, 2 runs (12 atoms): 11 s (30 k-points) and 29 s (120 k-points) on 4 vCPUs (Intel Xeon).", "r²SCAN single point with band energies (12 atoms, 72 k-points, bands at 136 k-points): 17 s on 16 vCPUs (AMD EPYC).", "r²SCAN single point with band energies (12 atoms, 72 k-points, bands at 5 k-points): 14 s on 4 vCPUs (Intel Xeon).", "r²SCAN+SOC single point with band energies (12 atoms, 48 k-points, with a search for the band edges over many further k-points): 14 s on 16 vCPUs (AMD EPYC).", "Together these used 12 vCPU-minutes."]}}